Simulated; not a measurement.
{"stack_from_the_bottom_up": "Ru(0001) | Sc-terminated Al2Sc(111)", "subject": "The electrical resistance and the adhesion of a clean, sharp join of two conductors, as at the floor of a via in a chip's wiring.", "series": ["Sharp joins with Ru(0001) (what changes is the other conductor, and with it the match of the lattices)", "Sharp joins with Sc-terminated Al2Sc(111) (what changes is the other conductor, and with it the match of the lattices)"], "method": {"structure": "Plane-wave PAW r²SCAN in our DFT code, at 0 K, with a smooth cutoff centred on 450 eV and no spin–orbit coupling. The slab has 34 atoms and 25 Å², with vacuum beyond it and a dipole correction. Its crystals share one plane lattice, at which each bulk was relaxed along the normal. Each lead's outer planes keep that bulk's spacing, and the upper ones move as one block. The rest was relaxed with 28 k-points in the plane and 0.2 eV of Gaussian smearing, without spin.", "search": "The learned potentials PET-MAD-XS and PET-MAD proposed forms, in 540 relaxations and short anneals. Those varied each crystal's translation and twin, and the number of each lead's atoms at its face (by whole formula units), which come from or go to its bulk. 2 of 2 independent searches ended within 0.01 J/m² of PET-MAD's lowest. r²SCAN relaxed 4 forms, and the lowest that kept both leads' crystals whole is given. The faces, their terminations and orientation, and the repeat were chosen, and not searched. The interfaces were kept sharp, so mixing and reaction weren't tried.", "resistance": "Landauer transmission at zero bias between two semi-infinite perfect crystals, from plane-wave PAW DFT in our DFT code, in r²SCAN, PBEsol and LAK (the meta-GGA of Lebeda, Aschebrock and Kümmel), all on one structure. The junction's potential comes from a slab of 71 atoms, with about 15 Å or more of each crystal, k-points that span 38 Å or more, a Gaussian smearing of 0.1 eV and no search for lower electronic states. Each crystal's potential comes from a bulk run of its own. The plane waves fade out smoothly around 450 eV in r²SCAN, 360 eV in PBEsol and 570 eV in LAK. The conductance per area, G, is averaged over the electrons' energies at 300 K, with the atoms at rest, and is summed over 1,564 inequivalent k-points in r²SCAN, which the program refined. With G₁ and G₂ the perfect crystals' ballistic conductances, the specific resistance is 1/G − (1/G₁ + 1/G₂)/2, a formula that takes the arriving electrons' directions to be randomised. 1 fΩ m² is 10⁻¹⁵ Ω m².", "adhesion": "The work of adhesion parts two materials. A bare lead is left with a perfect, pure face, for which any atoms come from or go to its bulk. Each half keeps the stack's plane lattice, and was shaken and relaxed by r²SCAN, with no search for reconstructions. The energies are single points with 72 k-points and 0.15 eV of smearing, extrapolated to none, each with a search for lower electronic states, which tries other magnetic orders in r²SCAN only. PBEsol and RPBE use r²SCAN's structures, scaled evenly to their own mean volume of the two leads."}, "checks_and_errors": {"resistance": "This method missed its lab check. On sharp joins of 27 pairs of elemental metals, the main method differed from the resistances measured in cold, mostly sputtered multilayers by a factor of 1.8 on average, with 16 too high, and several off by over threefold. A magnet counted by a quarter of the sum of its two spins' resistances. Without the 4 pairs that mix most in those samples the mean factor was 1.6. Where two pairs' measurements differ by over 75%, it ordered them rightly 83% of the time. Through a layer of h-BN it was many orders of magnitude under the one measurement, whose transferred sheet may not have been in clean contact. We found no usable measurement for a conducting liner, a residue or a compound's join. As a second code, SIESTA with TBtrans repeated 88 of our smaller junctions in PBEsol, on the same structures and by the same formula. Of those, 53 had a liner or residue, and 81 were drawn at random. It gave no result on 2 more. It hadn't finished 2 more. Our DFT code's whole resistance differed from SIESTA's by a median 1.9%, and by at most 17%.", "adhesion": "Works of adhesion missed our lab check, on 12 similar pairs, nearly all with Cu. Clean cells at 0 K differed from the measurements, most of which were made hot, by 99% of their size on average (10 too high).", "our_tests_of_these_stacks": "In 12 stacks, longer leads with refined k-points moved the resistance by under 4%, but by 9% through graphene. In eight, denser k-points moved the work by under 1%. Relaxing 4 Å more of each lead moved the work by up to 3%, and the resistance by up to 4% in six joins and by 5, 9 and 21% through three crystalline films. In 12 joins drawn at random, a search of twice the effort from another seed found a form over 0.01 J/m² lower once, by 0.02 J/m². Another orientation can change both values far more. ", "limits": "A real join is often rough, mixed or contaminated. A small repeat has no widely spaced misfit dislocations, and fixes the crystals' orientation and strain."}, "layers_in_r²SCAN": {"lower Ru": {"crystal": "hcp", "surface_cells": 4, "principal_strains_in_the_plane_percent": [-0.6, -0.6], "strain_along_the_normal_percent": 0.3}, "upper Al2Sc": {"crystal": "C15", "surface_cells": 1, "principal_strains_in_the_plane_percent": [0.6, 0.6], "strain_along_the_normal_percent": -0.3, "least_angle_between_its_closest_rows_and_those_of_the_crystal_below_deg": 0}, "atoms_added_to_the_lower_and_the_upper_lead's_perfect_face": [-1, 0]}, "resistance": {"by_method": {"r²SCAN": {"specific_resistance_fOhm_m2": 2.52, "conductance_per_fOhm_m2": 0.2682, "perfect_crystal's_ballistic_conductance_per_fOhm_m2": {"lower Ru": 1.69, "upper Al2Sc": 0.551}, "percent_of_channels_reflected": {"lower Ru": 84.1, "upper Al2Sc": 51.3}, "percent_that_must_reflect_for_want_of_a_channel_at_the_same_wavevector_of_this_cell": {"lower Ru": 68.0, "upper Al2Sc": 0.0}, "program's_estimate_of_the_k_sum's_error_in_the_conductance_percent": 0.9}, "PBEsol": {"specific_resistance_fOhm_m2": 2.47, "conductance_per_fOhm_m2": 0.2721, "perfect_crystal's_ballistic_conductance_per_fOhm_m2": {"lower Ru": 1.68, "upper Al2Sc": 0.549}, "percent_of_channels_reflected": {"lower Ru": 83.8, "upper Al2Sc": 50.4}, "percent_that_must_reflect_for_want_of_a_channel_at_the_same_wavevector_of_this_cell": {"lower Ru": 67.0, "upper Al2Sc": 0.0}, "program's_estimate_of_the_k_sum's_error_in_the_conductance_percent": 1.0}, "LAK": {"specific_resistance_fOhm_m2": 2.5, "conductance_per_fOhm_m2": 0.2701, "perfect_crystal's_ballistic_conductance_per_fOhm_m2": {"lower Ru": 1.7, "upper Al2Sc": 0.55}, "percent_of_channels_reflected": {"lower Ru": 84.1, "upper Al2Sc": 50.9}, "percent_that_must_reflect_for_want_of_a_channel_at_the_same_wavevector_of_this_cell": {"lower Ru": 67.0, "upper Al2Sc": 0.0}, "program's_estimate_of_the_k_sum's_error_in_the_conductance_percent": 0.9}}, "range_across_methods_as_percent_of_their_mean": 2.3, "what_it_adds_to_a_via_of_10_by_10_nm_in_r²SCAN_ohm": 25.2, "specific_resistance_if_the_join_scattered_every_electron_at_random_from_r²SCAN's_leads_fOhm_m2": 1.2}, "adhesion": {"lower Ru | upper Al2Sc": {"work_of_adhesion_J_m2": {"r²SCAN": 4.12, "PBEsol": 4.28, "RPBE": 3.55}, "work_functions_of_the_parted_faces_in_r²SCAN_eV": {"lower half": 4.98, "upper half": 3.52}}}, "other_low_forms": [{"r²SCAN_energy_over_the_given_form_J_m2": 0.022, "r²SCAN_specific_resistance_fOhm_m2": 2.44}], "with_copper_for_comparison": {"Cu(111) | Ru(0001)": {"specific_resistance_fOhm_m2": {"r²SCAN": 1.05, "PBEsol": 1.06, "LAK": 1.04}, "work_of_adhesion_J_m2": {"r²SCAN": 3.33, "PBEsol": 3.56, "RPBE": 2.57}}, "Cu(111) | Sc-terminated Al2Sc(111)": {"specific_resistance_fOhm_m2": {"r²SCAN": 1.44, "PBEsol": 1.44, "LAK": 1.48}, "work_of_adhesion_J_m2": {"r²SCAN": 2.98, "PBEsol": 3.15, "RPBE": 2.4}}}, "bonds_and_charges_in_r²SCAN": {"lower Ru | upper Al2Sc": {"spacing_of_the_two_first_layers_A": 0.8, "their_ranges_of_heights_A": [0.01, 0.0], "pairs_of_the_two_materials": {"Ru-Al": {"shortest_A": 2.53, "within_3.19_A": {"per_nm2": 12.0, "mean_A": 2.53}}, "Ru-Sc": {"shortest_A": 2.8, "within_3.48_A": {"per_nm2": 47.9, "mean_A": 2.94}}}, "atoms_at_the_interface": {"lower Ru": {"Ru": {"atoms": 3, "mean_hirshfeld_moment_muB": 0.0}}, "upper Al2Sc": {"Sc": {"atoms": 1, "mean_hirshfeld_moment_muB": 0.0}}}}, "the leads' deeper relaxed planes": {"lower Ru": {"Ru": {"atoms": 8, "mean_hirshfeld_moment_muB": 0.0}}, "upper Al2Sc": {"Sc": {"atoms": 3, "mean_hirshfeld_moment_muB": 0.03}, "Al": {"atoms": 4, "mean_hirshfeld_moment_muB": 0.0}}}}, "notes": ["r²SCAN found moments of up to 0.8 μB in the stack and 0.8 μB in the upper half, counting the slab's far faces.", "PBEsol found moments of up to 0.2 μB in the stack, counting the slab's far faces.", "RPBE found moments of up to 0.5 μB in the stack and 0.5 μB in the upper half, counting the slab's far faces."], "structure": {"about": "The relaxed slab. Its first 8 atoms and its next 6 are perfect crystal, which the lower and the upper lead continue.", "cell_A": [[5.376, 0.0, 0.0], [-2.688, 4.6558, 0.0], [0.0, 0.0, 34.0]], "atoms_A": [["Ru", 0.0, 0.0, 8.638], ["Ru", -1.344, 2.328, 8.638], ["Ru", 2.688, 0.0, 8.638], ["Ru", 1.344, 2.328, 8.638], ["Ru", -1.344, 3.88, 6.5], ["Ru", 0.0, 1.552, 6.5], ["Ru", 1.344, 3.88, 6.5], ["Ru", 2.688, 1.552, 6.5], ["Al", -1.347, 3.883, 23.508], ["Al", 1.341, 3.883, 23.508], ["Al", 2.685, 1.555, 23.508], ["Sc", -0.003, 1.555, 25.141], ["Al", 2.685, 0.003, 25.683], ["Sc", 2.685, 3.107, 26.226], ["Ru", -1.334, 3.888, 14.999], ["Ru", 1.337, 3.888, 14.998], ["Ru", 2.69, 1.538, 15.003], ["Ru", 0.002, 0.025, 12.89], ["Ru", -1.323, 2.317, 12.891], ["Ru", 2.689, 0.001, 12.95], ["Ru", 1.325, 2.316, 12.891], ["Ru", -1.339, 3.885, 10.769], ["Ru", 0.0, 1.555, 10.784], ["Ru", 1.339, 3.884, 10.768], ["Ru", 2.689, 1.549, 10.769], ["Sc", 2.689, 0.002, 17.428], ["Al", 2.691, 3.106, 16.986], ["Sc", 0.004, 1.556, 15.796], ["Al", 1.305, 2.309, 19.168], ["Al", -1.308, 2.31, 19.172], ["Al", -0.002, 0.045, 19.169], ["Sc", 2.684, 0.003, 20.743], ["Al", 2.685, 3.108, 21.314], ["Sc", -0.003, 1.554, 21.896]]}, "run_times": ["r²SCAN relaxation of a bulk crystal, in our DFT code (2 atoms): 7 s on 8 vCPUs (AMD EPYC).", "r²SCAN relaxation of a bulk crystal, in our DFT code (6 atoms): 13 s on 16 vCPUs (Intel Xeon).", "r²SCAN relaxation of the bulk crystals on their common plane lattice, in our DFT code (6 atoms): 46 s on 16 vCPUs (Intel Xeon).", "search for the stack's forms with the learned potentials PET-MAD-XS and PET-MAD, 2 runs (34 atoms): 233 to 241 s each on 16 vCPUs (Intel Xeon).", "r²SCAN relaxation of the stack, in our DFT code, 4 runs (34 atoms): 62 to 151 s each on 16 vCPUs (AMD EPYC, Intel Xeon).", "r²SCAN single point of a strained bulk crystal, in our DFT code (2 atoms): 28 s on 16 vCPUs (Intel Xeon).", "r²SCAN single point, in our DFT code, 5 runs (15 to 34 atoms): 252 to 1,800 s each on 16 vCPUs (AMD EPYC, Intel Xeon).", "r²SCAN relaxation of one of the parted halves, in our DFT code, 3 runs (15 to 20 atoms): 10 to 63 s each on 16 vCPUs (AMD EPYC, Intel Xeon).", "PBEsol relaxation of a bulk crystal, in our DFT code (2 atoms): 10 s on 8 vCPUs (AMD EPYC).", "PBEsol relaxation of a bulk crystal, in our DFT code (6 atoms): 10 s on 16 vCPUs (Intel Xeon).", "PBEsol single point, in our DFT code, 3 runs (15 to 34 atoms): 85 to 182 s each on 16 vCPUs (AMD EPYC, Intel Xeon).", "RPBE relaxation of a bulk crystal, in our DFT code (2 atoms): 7 s on 8 vCPUs (AMD EPYC).", "RPBE relaxation of a bulk crystal, in our DFT code (6 atoms): 11 s on 16 vCPUs (AMD EPYC).", "RPBE single point, in our DFT code, 3 runs (15 to 34 atoms): 117 to 541 s each on 16 vCPUs (AMD EPYC, Intel Xeon).", "PBEsol single point of a strained bulk crystal, in our DFT code (2 atoms): 8 s on 16 vCPUs (AMD EPYC).", "RPBE single point of a strained bulk crystal, in our DFT code (2 atoms): 9 s on 16 vCPUs (AMD EPYC).", "r²SCAN transmission in our DFT code, 3 runs (71 atoms): 418 to 2,529 s each on 16 vCPUs (AMD EPYC, Intel Xeon).", "PBEsol transmission in our DFT code, 2 runs (71 atoms): 449 to 1,382 s each on 16 vCPUs (AMD EPYC).", "LAK transmission in our DFT code, 2 runs (71 atoms): 696 to 3,384 s each on 16 vCPUs (AMD EPYC)."]}